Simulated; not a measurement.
{"material": "amorphous Ta₀.₇Al₀.₃O₂.₂ on Si", "family": "amorphous insulators on silicon, germanium and other cubic channels", "design": {"channel": "Si", "host": "Ta", "guest": "Al", "share": 0.3, "nitrogen": 0}, "what": "one periodic stack of amorphous Ta₀.₇Al₀.₃O₂.₂ and Si(001), with two interfaces", "formula": "Al11Ta25O95Si88", "method": "A stack is periodic, with two abrupt interfaces on Si(001), and has no native oxide, interlayer, hydrogen or fixed charge. The insulator has just enough extra anions to take the electrons of the faces' cut bonds. The insulator was melted and quenched between the faces by the learned potential PET-MAD, with every mass set to 25 u, under restraints that keep the channel whole, its back bonds free of anions, the anions apart and the film unpolarised. Then r²SCAN relaxed it for up to about eight steps at one k-point, with the channel's inner planes held, and lined up the two sides by the potentials at their atoms. The insulator's edges are medians over 6 cells of the glass alone, which PET-MAD quenched and r²SCAN relaxed. They are from PBE0 with 1/ε∞ of exact exchange, in one snapshot of PET-MAD's zero-point and 300 K vibrations. The channel's edges are HSE06's at r²SCAN's lattice, with the valence edge raised as spin–orbit coupling raises r²SCAN's. The code is our DFT code, but for the channel's lattice and spin–orbit shift and the glass's ε∞, which are VASP's.", "check_against_measurements": {"summary": "This method failed its check, against internal photoemission from one group on 12 channels and photoemission from seven groups on silicon. Between channels, a change in the insulator's conduction edge over the channel's valence edge was 0.68 eV off (root mean square), where 0.5 was allowed and predicting no change gives 0.70. A change of insulator was 0.69 eV off for electrons, against 0.64, and 0.87 for holes, against 0.92. Without silica, both were about twice as far off as predicting no change. Against internal photoemission, the conduction edges of insulators other than silica lay 0.5 eV too low on silicon, on average, and 0.5 eV too high on germanium. Barriers for holes were 0.7 eV too high on average, and Al₂O₃'s and HfO₂'s on silicon 0.9 to 2.3 eV too high. Nine of the alloy channels weren't compared, SiGe among them. The channel's gap, which the barrier for electrons subtracts, is unchecked, as are the density, the permittivity and the bonds.", "properties": {}}, "caveats": ["The potential feels no long-range field, and it sets where the ions near the interface end up, and so the interface's dipole. Melting eight pairs again in r²SCAN moved their mean barriers by up to 0.7 eV, and the standard errors leave that out.", "A stack has a gap if r²SCAN gives it over 0.3 eV at its one k-point. The others are averaged in, and the mean is unsound if they are the majority.", "By our own rule, a cell is partly crystallised if its cations' strongest Bragg peak is over half a perfect crystal's. Glassy ones have 0.15 to 0.4 of it, and some lie between.", "The hybrid's gaps of these glasses can miss those of real films by about 2 eV either way. Silica's is 9.9 eV against a measured 8.9 (Afanas'ev and Stesmans, 2000)."], "against_photoemission": "This very pair wasn't compared. In the check's Ta₂O₅ on Si, the barrier for holes is 0.53 eV above one group's measured value. This design may miss by another amount.", "this_stack": {"electron_barrier_ev": 0.569, "hole_barrier_ev": 4.402, "r2scan_gap_at_one_k_point_ev": 0.284}, "mean_of_all_stacks": {"electron_barrier_ev": 0.531, "hole_barrier_ev": 4.439, "percent_with_a_gap": 70.0}, "partly_crystallised": false, "strongest_bragg_peak_of_the_cations": 0.218, "mean_atom_of_the_channel_faces": {"bonds_to_insulator_anions": 2.0, "bonds_to_insulator_cations": 0.0, "bonds_along_the_face": 0.0, "share_with_under_four_bonds": 0.0}, "largest_force_left_ev_angstrom": 0.136, "quench_ps": 13.8, "structure_from_learned_potential": {"lattice_angstrom": [[10.88, 0.0, 0.0], [0.0, 10.88, 0.0], [0.0, 0.0, 33.171]], "sites_fractional": [["Si", 0.9775, 0.0, 0.4156], ["Si", 0.2757, 0.2666, 0.4184], ["Si", 0.0131, 0.522, 0.4121], ["Si", 0.2168, 0.7273, 0.4105], ["Si", 0.524, 0.0096, 0.412], ["Si", 0.7194, 0.2237, 0.4142], ["Si", 0.4689, 0.4852, 0.4123], ["Si", 0.7867, 0.7855, 0.4056], ["Si", 0.1268, 0.3715, 0.3745], ["Si", 0.3775, 0.1253, 0.3735], ["Si", 0.1195, 0.8844, 0.3728], ["Si", 0.3652, 0.6241, 0.3696], ["Si", 0.6188, 0.3749, 0.373], ["Si", 0.8683, 0.1291, 0.3709], ["Si", 0.6297, 0.8784, 0.3676], ["Si", 0.8817, 0.6292, 0.3677], ["Si", 0.0003, 0.2516, 0.3307], ["Si", 0.2512, 0.0018, 0.3307], ["Si", 0.0048, 0.7562, 0.3278], ["Si", 0.245, 0.4954, 0.3288], ["Si", 0.4991, 0.2496, 0.3295], ["Si", 0.7523, 0.0037, 0.3272], ["Si", 0.4986, 0.7484, 0.3295], ["Si", 0.7478, 0.4995, 0.3302], ["Si", 0.125, 0.125, 0.287], ["Si", 0.375, 0.375, 0.287], ["Si", 0.125, 0.625, 0.287], ["Si", 0.375, 0.875, 0.287], ["Si", 0.625, 0.125, 0.287], ["Si", 0.875, 0.375, 0.287], ["Si", 0.625, 0.625, 0.287], ["Si", 0.875, 0.875, 0.287], ["Si", 0.0, 0.0, 0.246], ["Si", 0.25, 0.25, 0.246], ["Si", 0.0, 0.5, 0.246], ["Si", 0.25, 0.75, 0.246], ["Si", 0.5, 0.0, 0.246], ["Si", 0.75, 0.25, 0.246], ["Si", 0.5, 0.5, 0.246], ["Si", 0.75, 0.75, 0.246], ["Si", 0.125, 0.375, 0.205], ["Si", 0.375, 0.125, 0.205], ["Si", 0.125, 0.875, 0.205], ["Si", 0.375, 0.625, 0.205], ["Si", 0.625, 0.375, 0.205], ["Si", 0.875, 0.125, 0.205], ["Si", 0.625, 0.875, 0.205], ["Si", 0.875, 0.625, 0.205], ["Si", 0.0, 0.25, 0.164], ["Si", 0.25, 0.0, 0.164], ["Si", 0.0, 0.75, 0.164], ["Si", 0.25, 0.5, 0.164], ["Si", 0.5, 0.25, 0.164], ["Si", 0.75, 0.0, 0.164], ["Si", 0.5, 0.75, 0.164], ["Si", 0.75, 0.5, 0.164], ["Si", 0.125, 0.125, 0.123], ["Si", 0.375, 0.375, 0.123], ["Si", 0.125, 0.625, 0.123], ["Si", 0.375, 0.875, 0.123], ["Si", 0.625, 0.125, 0.123], ["Si", 0.875, 0.375, 0.123], ["Si", 0.625, 0.625, 0.123], ["Si", 0.875, 0.875, 0.123], ["Si", 0.0043, 0.9961, 0.0817], ["Si", 0.2509, 0.2487, 0.0809], ["Si", 0.0017, 0.4987, 0.0822], ["Si", 0.2557, 0.7455, 0.0824], ["Si", 0.4955, 0.0026, 0.0838], ["Si", 0.7511, 0.2491, 0.0841], ["Si", 0.5017, 0.4989, 0.0811], ["Si", 0.7533, 0.7464, 0.0815], ["Si", 0.125, 0.3731, 0.0407], ["Si", 0.3765, 0.124, 0.0398], ["Si", 0.1343, 0.8709, 0.0416], ["Si", 0.3793, 0.6232, 0.0393], ["Si", 0.6288, 0.37, 0.0423], ["Si", 0.8782, 0.1272, 0.0441], ["Si", 0.6166, 0.8716, 0.0458], ["Si", 0.8805, 0.6218, 0.0396], ["Si", 0.9831, 0.2626, 0.0004], ["Si", 0.2779, 0.9733, 0.9998], ["Si", 0.0339, 0.7257, 0.0011], ["Si", 0.234, 0.514, 0.0002], ["Si", 0.5249, 0.2286, 0.0003], ["Si", 0.7216, 0.022, 0.0113], ["Si", 0.4889, 0.7681, 0.999], ["Si", 0.7759, 0.468, 0.0023], ["O", 0.0796, 0.3108, 0.7477], ["O", 0.6053, 0.4256, 0.7354], ["O", 0.7643, 0.4782, 0.6634], ["Ta", 0.0339, 0.3943, 0.5526], ["O", 0.9725, 0.0042, 0.9097], ["Ta", 0.3819, 0.3677, 0.9178], ["O", 0.8388, 0.341, 0.7458], ["O", 0.1991, 0.3517, 0.8218], ["O", 0.2807, 0.6948, 0.7501], ["O", 0.6106, 0.9964, 0.6576], ["Ta", 0.8878, 0.3938, 0.8796], ["O", 0.1066, 0.2566, 0.5289], ["O", 0.2496, 0.1663, 0.7197], ["O", 0.1683, 0.7504, 0.6823], ["O", 0.2178, 0.0304, 0.9595], ["O", 0.8877, 0.3844, 0.5275], ["O", 0.0187, 0.071, 0.4556], ["O", 0.457, 0.2628, 0.8693], ["O", 0.5363, 0.1643, 0.7138], ["Ta", 0.7738, 0.7402, 0.5828], ["O", 0.6284, 0.1222, 0.991], ["O", 0.7565, 0.9784, 0.8922], ["Ta", 0.7666, 0.4723, 0.7189], ["Ta", 0.2114, 0.1417, 0.6492], ["O", 0.0049, 0.6267, 0.6468], ["O", 0.4769, 0.2803, 0.9569], ["O", 0.2801, 0.5629, 0.606], ["O", 0.2719, 0.767, 0.5367], ["Al", 0.204, 0.6566, 0.572], ["Ta", 0.4512, 0.4872, 0.7228], ["O", 0.9299, 0.8158, 0.6944], ["O", 0.2103, 0.0784, 0.5978], ["O", 0.1302, 0.0066, 0.5252], ["O", 0.9865, 0.3905, 0.6071], ["O", 0.9675, 0.0927, 0.7346], ["Ta", 0.4751, 0.1316, 0.8345], ["O", 0.5628, 0.7006, 0.8783], ["O", 0.2318, 0.2, 0.459], ["O", 0.4958, 0.6468, 0.7404], ["O", 0.1325, 0.6195, 0.9879], ["O", 0.3852, 0.147, 0.785], ["Al", 0.1604, 0.7295, 0.7848], ["O", 0.2727, 0.78, 0.453], ["O", 0.2332, 0.4999, 0.6892], ["O", 0.5644, 0.714, 0.9615], ["O", 0.7816, 0.9415, 0.9747], ["O", 0.7077, 0.5169, 0.9633], ["Ta", 0.638, 0.6458, 0.4853], ["Ta", 0.088, 0.5821, 0.6956], ["O", 0.9866, 0.7978, 0.9609], ["O", 0.7973, 0.6268, 0.7398], ["O", 0.6969, 0.0083, 0.7382], ["O", 0.9402, 0.4768, 0.4512], ["O", 0.624, 0.7756, 0.6092], ["Ta", 0.3955, 0.0742, 0.7224], ["O", 0.8744, 0.0519, 0.8175], ["O", 0.4536, 0.4692, 0.6682], ["O", 0.8198, 0.5853, 0.5943], ["Ta", 0.0329, 0.8328, 0.6476], ["O", 0.291, 0.823, 0.8129], ["O", 0.042, 0.6506, 0.7479], ["Ta", 0.9476, 0.2526, 0.7066], ["Al", 0.3094, 0.7877, 0.7057], ["O", 0.3558, 0.0356, 0.6682], ["Al", 0.6719, 0.098, 0.693], ["O", 0.3745, 0.3786, 0.4295], ["O", 0.3839, 0.8722, 0.9881], ["O", 0.7889, 0.7328, 0.9148], ["O", 0.2468, 0.2494, 0.9105], ["Ta", 0.015, 0.0184, 0.7809], ["O", 0.494, 0.5055, 0.9096], ["O", 0.0884, 0.8693, 0.7722], ["O", 0.3636, 0.978, 0.522], ["Ta", 0.1332, 0.4829, 0.8526], ["O", 0.8525, 0.853, 0.7792], ["Al", 0.3118, 0.4551, 0.6413], ["Ta", 0.2216, 0.2696, 0.7719], ["O", 0.0606, 0.2188, 0.6656], ["O", 0.346, 0.3875, 0.7541], ["O", 0.8012, 0.1877, 0.6841], ["O", 0.9709, 0.4457, 0.693], ["O", 0.1449, 0.8035, 0.5972], ["O", 0.4249, 0.7777, 0.6698], ["O", 0.5792, 0.8445, 0.7953], ["Ta", 0.7102, 0.9526, 0.7885], ["O", 0.1916, 0.9995, 0.8788], ["O", 0.3842, 0.9048, 0.7378], ["O", 0.895, 0.8393, 0.6076], ["O", 0.8793, 0.3659, 0.9875], ["O", 0.958, 0.4233, 0.8311], ["O", 0.5195, 0.569, 0.45], ["Ta", 0.2344, 0.936, 0.5619], ["O", 0.0033, 0.2098, 0.8811], ["O", 0.1172, 0.624, 0.4257], ["O", 0.4271, 0.6188, 0.8213], ["O", 0.0991, 0.9817, 0.6594], ["Al", 0.9043, 0.7476, 0.7411], ["O", 0.7072, 0.4996, 0.4975], ["Ta", 0.1369, 0.1175, 0.9164], ["O", 0.0378, 0.1949, 0.9616], ["Al", 0.2985, 0.8838, 0.8648], ["O", 0.5057, 0.7322, 0.5122], ["O", 0.2872, 0.4962, 0.8802], ["O", 0.7422, 0.7383, 0.5286], ["Al", 0.1202, 0.1366, 0.4914], ["O", 0.1397, 0.1172, 0.7974], ["O", 0.2841, 0.2941, 0.6389], ["Ta", 0.8606, 0.1044, 0.8732], ["Ta", 0.649, 0.6202, 0.9175], ["O", 0.8808, 0.8863, 0.4256], ["O", 0.3197, 0.7517, 0.8914], ["O", 0.4238, 0.9935, 0.8592], ["Al", 0.8274, 0.4053, 0.4796], ["O", 0.6393, 0.0885, 0.8208], ["O", 0.4789, 0.9262, 0.4509], ["O", 0.7735, 0.2483, 0.883], ["O", 0.2956, 0.4467, 0.9615], ["Al", 0.8986, 0.5014, 0.6328], ["Ta", 0.8597, 0.8781, 0.9308], ["Ta", 0.3864, 0.8383, 0.491], ["O", 0.0347, 0.4646, 0.9017], ["O", 0.1274, 0.6304, 0.8258], ["Al", 0.4104, 0.6287, 0.8766], ["O", 0.1047, 0.5511, 0.5475], ["Ta", 0.5055, 0.8795, 0.634], ["Ta", 0.4309, 0.7437, 0.7857], ["O", 0.7247, 0.7246, 0.4458], ["O", 0.7641, 0.5064, 0.886], ["O", 0.3956, 0.9192, 0.5954], ["O", 0.7726, 0.2781, 0.4554], ["O", 0.6212, 0.115, 0.4276]]}, "structure_after_r2scan": {"lattice_angstrom": [[10.88, 0.0, 0.0], [0.0, 10.88, 0.0], [0.0, 0.0, 33.171]], "sites_fractional": [["Si", 0.9809, 0.0001, 0.4137], ["Si", 0.2759, 0.2699, 0.4162], ["Si", 0.0141, 0.5238, 0.4091], ["Si", 0.2184, 0.7284, 0.4089], ["Si", 0.5239, 0.0126, 0.4102], ["Si", 0.7222, 0.2247, 0.4123], ["Si", 0.4702, 0.4873, 0.4097], ["Si", 0.7876, 0.7857, 0.4046], ["Si", 0.1269, 0.3723, 0.3734], ["Si", 0.3769, 0.1269, 0.3727], ["Si", 0.122, 0.8855, 0.3721], ["Si", 0.366, 0.626, 0.3684], ["Si", 0.6209, 0.3763, 0.3724], ["Si", 0.8703, 0.1297, 0.3702], ["Si", 0.629, 0.8776, 0.3677], ["Si", 0.8808, 0.6306, 0.3665], ["Si", 0.001, 0.2519, 0.3298], ["Si", 0.2523, 0.0027, 0.3299], ["Si", 0.0056, 0.7574, 0.3273], ["Si", 0.2453, 0.496, 0.3282], ["Si", 0.5002, 0.2504, 0.3291], ["Si", 0.7526, 0.0032, 0.3271], ["Si", 0.4993, 0.7491, 0.3287], ["Si", 0.7482, 0.4999, 0.3294], ["Si", 0.125, 0.125, 0.287], ["Si", 0.375, 0.375, 0.287], ["Si", 0.125, 0.625, 0.287], ["Si", 0.375, 0.875, 0.287], ["Si", 0.625, 0.125, 0.287], ["Si", 0.875, 0.375, 0.287], ["Si", 0.625, 0.625, 0.287], ["Si", 0.875, 0.875, 0.287], ["Si", 0.0, 0.0, 0.246], ["Si", 0.25, 0.25, 0.246], ["Si", 0.0, 0.5, 0.246], ["Si", 0.25, 0.75, 0.246], ["Si", 0.5, 0.0, 0.246], ["Si", 0.75, 0.25, 0.246], ["Si", 0.5, 0.5, 0.246], ["Si", 0.75, 0.75, 0.246], ["Si", 0.125, 0.375, 0.205], ["Si", 0.375, 0.125, 0.205], ["Si", 0.125, 0.875, 0.205], ["Si", 0.375, 0.625, 0.205], ["Si", 0.625, 0.375, 0.205], ["Si", 0.875, 0.125, 0.205], ["Si", 0.625, 0.875, 0.205], ["Si", 0.875, 0.625, 0.205], ["Si", 0.0, 0.25, 0.164], ["Si", 0.25, 0.0, 0.164], ["Si", 0.0, 0.75, 0.164], ["Si", 0.25, 0.5, 0.164], ["Si", 0.5, 0.25, 0.164], ["Si", 0.75, 0.0, 0.164], ["Si", 0.5, 0.75, 0.164], ["Si", 0.75, 0.5, 0.164], ["Si", 0.125, 0.125, 0.123], ["Si", 0.375, 0.375, 0.123], ["Si", 0.125, 0.625, 0.123], ["Si", 0.375, 0.875, 0.123], ["Si", 0.625, 0.125, 0.123], ["Si", 0.875, 0.375, 0.123], ["Si", 0.625, 0.625, 0.123], ["Si", 0.875, 0.875, 0.123], ["Si", 0.0027, 0.9966, 0.0806], ["Si", 0.2511, 0.2484, 0.0808], ["Si", 0.9977, 0.5014, 0.0813], ["Si", 0.2521, 0.7467, 0.0823], ["Si", 0.4974, 0.0018, 0.083], ["Si", 0.7512, 0.2492, 0.0812], ["Si", 0.5026, 0.4977, 0.0803], ["Si", 0.7538, 0.7459, 0.0805], ["Si", 0.1229, 0.3741, 0.0413], ["Si", 0.3753, 0.1218, 0.0387], ["Si", 0.131, 0.87, 0.0396], ["Si", 0.3732, 0.6204, 0.0401], ["Si", 0.6296, 0.3749, 0.0374], ["Si", 0.8757, 0.1207, 0.0398], ["Si", 0.6192, 0.8715, 0.0439], ["Si", 0.8764, 0.6223, 0.0356], ["Si", 0.9875, 0.2617, 0.0003], ["Si", 0.2829, 0.9649, 0.9993], ["Si", 0.0291, 0.7282, 0.9975], ["Si", 0.2247, 0.5173, 0.0003], ["Si", 0.5215, 0.2279, 0.9992], ["Si", 0.7161, 0.0191, 0.0049], ["Si", 0.486, 0.7612, 0.0018], ["Si", 0.7813, 0.4666, 0.9943], ["O", 0.0726, 0.3143, 0.7465], ["O", 0.5787, 0.4348, 0.7386], ["O", 0.7645, 0.4787, 0.6686], ["Ta", 0.0338, 0.4021, 0.5519], ["O", 0.9489, 0.0321, 0.9184], ["Ta", 0.3657, 0.3642, 0.9185], ["O", 0.8374, 0.3656, 0.7438], ["O", 0.1664, 0.3606, 0.8217], ["O", 0.2797, 0.6898, 0.7514], ["O", 0.6115, 0.992, 0.6671], ["Ta", 0.8445, 0.4323, 0.8896], ["O", 0.1017, 0.2639, 0.5266], ["O", 0.2473, 0.1757, 0.7201], ["O", 0.1661, 0.7563, 0.6839], ["O", 0.2221, 0.0182, 0.9578], ["O", 0.89, 0.4018, 0.5255], ["O", 0.0246, 0.067, 0.4546], ["O", 0.4488, 0.2701, 0.8692], ["O", 0.5334, 0.1642, 0.7189], ["Ta", 0.7687, 0.7412, 0.586], ["O", 0.6233, 0.1232, 0.9862], ["O", 0.7978, 0.948, 0.8703], ["Ta", 0.7394, 0.4857, 0.7229], ["Ta", 0.2118, 0.1477, 0.6516], ["O", 0.0079, 0.6341, 0.6475], ["O", 0.4685, 0.2818, 0.9559], ["O", 0.2806, 0.5689, 0.6074], ["O", 0.2731, 0.7738, 0.5378], ["Al", 0.2047, 0.6647, 0.5733], ["Ta", 0.4251, 0.5046, 0.7254], ["O", 0.9267, 0.8215, 0.695], ["O", 0.2173, 0.0869, 0.5999], ["O", 0.1384, 0.0161, 0.5266], ["O", 0.9792, 0.3957, 0.6055], ["O", 0.9692, 0.0979, 0.7325], ["Ta", 0.4607, 0.1329, 0.8377], ["O", 0.5308, 0.718, 0.8819], ["O", 0.2309, 0.2052, 0.4572], ["O", 0.4957, 0.6591, 0.7432], ["O", 0.1288, 0.623, 0.9835], ["O", 0.3751, 0.1541, 0.7873], ["Al", 0.156, 0.7309, 0.7858], ["O", 0.2723, 0.7815, 0.4521], ["O", 0.2409, 0.5105, 0.6918], ["O", 0.5631, 0.6893, 0.9661], ["O", 0.7535, 0.9426, 0.9629], ["O", 0.7439, 0.4968, 0.9467], ["Ta", 0.639, 0.6447, 0.4839], ["Ta", 0.0892, 0.5881, 0.6965], ["O", 0.9768, 0.7982, 0.956], ["O", 0.7857, 0.6412, 0.7404], ["O", 0.6991, 0.0173, 0.7508], ["O", 0.9395, 0.4783, 0.4479], ["O", 0.6212, 0.7861, 0.6128], ["Ta", 0.3899, 0.0801, 0.7267], ["O", 0.875, 0.0815, 0.8139], ["O", 0.4538, 0.4809, 0.6713], ["O", 0.8119, 0.5892, 0.6013], ["Ta", 0.03, 0.8379, 0.6481], ["O", 0.2836, 0.8192, 0.814], ["O", 0.0346, 0.6519, 0.7477], ["Ta", 0.9443, 0.2616, 0.7058], ["Al", 0.3046, 0.7944, 0.7089], ["O", 0.3552, 0.0404, 0.6712], ["Al", 0.6725, 0.0938, 0.703], ["O", 0.3753, 0.3816, 0.427], ["O", 0.3879, 0.8649, 0.9846], ["O", 0.7677, 0.732, 0.9123], ["O", 0.2467, 0.2352, 0.909], ["Ta", 0.0072, 0.0174, 0.7785], ["O", 0.476, 0.5074, 0.9077], ["O", 0.0911, 0.871, 0.7687], ["O", 0.3691, 0.9798, 0.5231], ["Ta", 0.1003, 0.4902, 0.8558], ["O", 0.8604, 0.8621, 0.7825], ["Al", 0.3149, 0.4623, 0.643], ["Ta", 0.2087, 0.2744, 0.7752], ["O", 0.0532, 0.2185, 0.6648], ["O", 0.3305, 0.3948, 0.7572], ["O", 0.794, 0.1903, 0.6892], ["O", 0.9863, 0.4454, 0.6864], ["O", 0.1481, 0.81, 0.5985], ["O", 0.4182, 0.7805, 0.6724], ["O", 0.5809, 0.8452, 0.8014], ["Ta", 0.716, 0.9554, 0.8013], ["O", 0.1595, 0.9786, 0.8795], ["O", 0.3776, 0.9087, 0.7412], ["O", 0.8957, 0.8419, 0.6075], ["O", 0.8857, 0.3616, 0.9838], ["O", 0.931, 0.4239, 0.8408], ["O", 0.5217, 0.575, 0.4465], ["Ta", 0.2425, 0.9437, 0.5631], ["O", 0.0289, 0.1898, 0.8719], ["O", 0.1183, 0.6252, 0.423], ["O", 0.4215, 0.6165, 0.823], ["O", 0.0981, 0.9862, 0.659], ["Al", 0.8997, 0.7556, 0.7424], ["O", 0.702, 0.4941, 0.4931], ["Ta", 0.1323, 0.1068, 0.9182], ["O", 0.0525, 0.2044, 0.9607], ["Al", 0.2797, 0.8788, 0.8667], ["O", 0.5036, 0.7328, 0.509], ["O", 0.2631, 0.4887, 0.8805], ["O", 0.7365, 0.7267, 0.532], ["Al", 0.1214, 0.1409, 0.4902], ["O", 0.1339, 0.1167, 0.7951], ["O", 0.282, 0.3019, 0.6412], ["Ta", 0.8773, 0.1203, 0.8723], ["Ta", 0.6233, 0.6265, 0.9152], ["O", 0.8824, 0.8875, 0.423], ["O", 0.2898, 0.742, 0.8913], ["O", 0.3984, 0.9966, 0.8617], ["Al", 0.8292, 0.407, 0.477], ["O", 0.6264, 0.0922, 0.828], ["O", 0.4756, 0.932, 0.4497], ["O", 0.7911, 0.2601, 0.8906], ["O", 0.2816, 0.4448, 0.9611], ["Al", 0.9018, 0.5016, 0.6369], ["Ta", 0.8519, 0.8743, 0.9246], ["Ta", 0.386, 0.8417, 0.4898], ["O", 0.0025, 0.502, 0.9053], ["O", 0.1076, 0.6314, 0.8256], ["Al", 0.3825, 0.6213, 0.8775], ["O", 0.1078, 0.558, 0.5482], ["Ta", 0.503, 0.887, 0.6393], ["Ta", 0.4328, 0.7469, 0.7894], ["O", 0.7311, 0.7257, 0.4463], ["O", 0.7164, 0.5265, 0.8721], ["O", 0.4019, 0.9312, 0.5983], ["O", 0.78, 0.2759, 0.4534], ["O", 0.6223, 0.1171, 0.4252]]}, "definitions": "The barrier for holes is the channel's valence edge less the insulator's, and that for electrons is the insulator's conduction edge less the channel's. By our own rule, the glass's valence edge passes over one filled level for every 20 anions, which in oxides usually puts it 0.2 to 0.7 eV under the highest, and with nitrogen can put it further. Its conduction edge passes over up to as many empty levels that are spread over fewer than ten atoms.", "run_times": ["r²SCAN and HSE06 on the channel's crystal in our DFT code (8 atoms): 26 s on 16 vCPUs (Intel Xeon).", "melt, quench and vibrations of the glass with PET-MAD, 6 runs (96 atoms): 1,826 to 2,094 s each on 4 vCPUs (AMD EPYC).", "r²SCAN relaxation of the glass in our DFT code, 6 runs (96 atoms): 164 to 780 s each on 16 vCPUs (AMD EPYC).", "levels of the glass in our DFT code, once with HSE06 and twice with dielectric-dependent PBE0, 6 runs (96 atoms): 174 to 640 s each on 16 vCPUs (AMD EPYC, Intel Xeon).", "melt and quench of the insulator on the channel with PET-MAD, 10 runs (219 atoms): 446 to 1,293 s each on 16 vCPUs (AMD EPYC, Intel Xeon).", "r²SCAN relaxation of the stack in our DFT code, 10 runs (219 atoms): 100 to 221 s each on 16 vCPUs (AMD EPYC, Intel Xeon)."]}